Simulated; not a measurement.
{"formula": "VMo2", "space_group": "Cmcm", "property": "optical response and colour of a metal", "method": {"name": "r²SCAN", "program": "dft", "known_error": "In our tests on 21 metals, its reflectance near 633 nm missed the measured one by 4 percentage points in the median, but by 19 to 28 in copper, TiN and AuAl₂, and in an earlier test by 38 in VN."}, "notes": ["The spectrum is that of independent particles, without local fields or spin–orbit coupling. The free electrons' damping isn't calculated, but taken as 0.1 eV. The transitions between bands are smeared by 0.1 eV, and their lifetimes, which would smooth peaks and dips, are left out.", "A reflectance is a flat surface's at normal incidence, and the colour is that of its mirror reflection in daylight. They and ε are means over polarisations. The film is free-standing and has that mean ε, and the sunlight is AM1.5G. The sphere is far smaller than the wavelength, and a value for a range is a mean over photon energy.", "The lowest plasmon is taken as the first energy at which ε₁ rises through zero with an ε₂ under 2, or under 5 if that zero is sharp. The strongest peak of energy loss can lie far higher. Over 8 eV ε₁ often grazes zero, so the plasmon can be many eV wide, and another zero could have counted. Its energy hasn't been tested against measurement."], "caution": "The crystal's structure or ground state is in some doubt; see the notes after the results.", "values": {"unscreened_plasma_energy_of_free_electrons_eV": 7.07, "least_unscreened_plasma_energy_over_polarisations_eV": 6.51, "polarisation_of_plasmon_and_onset": "along c", "lowest_plasmon_eV": 11.12, "interband_onset_eV": null, "reflectance_percent": {"450 nm": 58, "550 nm": 60, "633 nm": 60, "650 nm": 61}, "permittivity_at_633_nm": {"ε1": -0.85, "ε2": 29}, "interband_ε2": {"0.5 eV": 55, "0.75 eV": 41, "1 eV": 40, "1.25 eV": 39, "1.5 eV": 34, "2 eV": 28, "3 eV": 22, "5 eV": 16}, "plasmonic_quality_−ε1/ε2_at_633_nm": 0.03, "colour_CIELAB": {"L*": 82, "a*": -1, "b*": 2, "C*": 2}, "sunlight_absorbed_by_an_opaque_piece_percent": 34, "daylight_through_a_10_nm_film_percent": 14, "width_of_hyperbolic_range_eV": 0.0, "absorption_of_a_small_sphere_in_water_um2_per_um3": {"400 to 700 nm": 9.8, "700 to 1350 nm": 3.7}, "mean_interband_ε2_from_800_to_2500_nm": 40}, "structure": {"cell": {"a": 3.094, "b": 13.121, "c": 4.368}, "sites": [["V", "4c", 0, 0.0814, 0.25], ["Mo", "4c", 0, 0.4179, 0.25], ["Mo", "4c", 0, 0.7507, 0.25]], "relaxed_in": "r²SCAN", "starting_structure": "a calculated one from the Alexandria database"}, "ground_state": {"method": "r²SCAN", "program": "dft", "energy_above_hull_meV_per_atom": 9, "magnetic_order": "none"}, "notes_on_the_results": {"notes": ["The free electrons' plasma energy is 7.07 eV (7.3 along a, 6.5 along b and 7.3 along c). The plasmon is given for light polarised along c, where the crystal conducts best. That polarisation's ε₁ first rises through zero at 2.05 eV, but with an ε₂ of 28 that is too damped to count as a plasmon. The lowest zero that is sharp, or has little loss, is the plasmon at 11.12 eV.", "Up to 8 eV, the mean ε₂ of the transitions between bands has a local peak of 27 at 3.9 eV. For light polarised along c, the ε₂ of the transitions between bands is already over 1 at 0.3 eV, the lowest energy that is looked at, so no onset is given. A clear window, in which it stays under 1 just above the plasmon, is looked for only where the plasmon lies under 5 eV.", "The absorption of a small sphere of it in water has no strong, clear peak between 0.5 and 5 eV, but rises to 24 μm² per μm³ by 5 eV. The sphere's plasmon needs ε₁ near −3.5 and a small ε₂.", "From 1.96 eV to 2.07 eV, ε₁ is negative for one polarisation and positive for another, and that is the widest of several such stretches. But to count as hyperbolic it has to be larger in size than ε₂ in both, and no such range is 0.05 eV wide. Within that stretch it comes nearest at 2.02 eV, where ε is −0.69 + 29i along a, 0.70 + 29i along b and −0.34 + 28i along c.", "The remaining notes are on the crystal's structure and ground state.", "The crystal lies 9 meV per atom above another structure of this formula, one from Alexandria in space group I4/mmm."]}, "run_times": {"this_property": ["r²SCAN single point with independent-particle optics (6 atoms, 750 k-points, 102 bands, k·p interpolation between the k-points): 1.9 min on 4 vCPUs (Intel Xeon)."]}}